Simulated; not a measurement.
{"formula": "ErBiW2O9", "space_group": "Pnma", "property": "relaxed structure and ground state", "method": {"name": "optB86b-vdW", "program": "VASP 6.6.1", "in_general": "The crystal is relaxed with density functional theory in VASP, a plane-wave PAW code, using optB86b-vdW, a nonlocal van der Waals functional, with spin. DFT starts from a learned potential's guess (PET-MAD or PET-OMat) where that lies near the starting structure, and from the starting structure too where the guess goes far. A few collinear magnetic orders are tried wherever a moment survives, and the relaxation keeps the starting symmetry unless such an order lowers it. All this is at 0 K, for perfectly ordered crystals, without zero-point energy, spin–orbit coupling or a Hubbard U. VASP gives the energies, forces and stresses, and our own optimiser moves the atoms and the cell, with the stress corrected for the finite cutoff.", "caveats": ["Holding 4f in the core can leave false steps in formation energy against La and Lu, which keep it in the valence. We haven't measured them in optB86b-vdW. A frozen 4f shell overstates the lanthanides' contraction. In our r²SCAN tests against measured cells, insulators' volumes were typically 2% too large with Pr or Nd and 1 to 2% too small with Dy to Tm, against 0.5% too large with Y, La or Lu.", "Spin–orbit coupling, which is left out, may narrow this gap. In our tests on 266 insulators with bismuth, pooled over methods from PBE and r²SCAN to hybrids and G₀W₀, it took 0.45 eV off the gap in the median, and up to 1.7.", "Our PAW files hold the 4f electrons of Er in the core, as those of a trivalent ion, so its 4f moments and levels are left out unless a method treats that shell by name."]}, "notes": ["Er is calculated as trivalent, with its 4f electrons held in the core, so their moment and levels are left out.", "Holding 4f in the core can leave false steps in formation energy against La and Lu, which keep it in the valence. We haven't measured them in optB86b-vdW. A frozen 4f shell overstates the lanthanides' contraction. In our r²SCAN tests against measured cells, insulators' volumes were typically 2% too large with Pr or Nd and 1 to 2% too small with Dy to Tm, against 0.5% too large with Y, La or Lu."], "values": {"volume_Å3_per_atom": 13.65, "density_g_per_cm3": 8.31, "formation_energy_eV_per_atom": -2.478, "band_gap_eV": 2.73, "least_direct_gap_eV": 3.03, "magnetic_order_without_4f_moments": "none"}, "structure": {"cell": {"a": 31.985, "b": 5.646, "c": 3.931}, "sites": [["Er", "4c", 0.1678, 0.25, 0.2403], ["Bi", "4c", 0.028, 0.25, 0.7736], ["W", "4c", 0.2937, 0.25, 0.2977], ["W", "4c", 0.4201, 0.25, 0.791], ["O", "4c", 0.2385, 0.25, 0.2328], ["O", "4c", 0.2976, 0.25, 0.7546], ["O", "4c", 0.4262, 0.25, 0.2516], ["O", "8d", 0.0293, 0.5195, 0.2439], ["O", "8d", 0.1142, 0.5, 0.241], ["O", "8d", 0.1785, 0.0289, 0.7367]], "relaxed_in": "optB86b-vdW", "starting_structure": "a calculated one from the Materials Project", "before_relaxation": {"space_group": "Pnma", "cell": {"a": 32.713, "b": 5.749, "c": 3.916}, "sites": [["Er", "4c", 0.1672, 0.25, 0.2399], ["Bi", "4c", 0.0267, 0.25, 0.7732], ["W", "4c", 0.2934, 0.25, 0.2684], ["W", "4c", 0.42, 0.25, 0.7629], ["O", "4c", 0.2382, 0.25, 0.2359], ["O", "4c", 0.2977, 0.25, 0.7479], ["O", "4c", 0.4267, 0.25, 0.2486], ["O", "8d", 0.0294, 0.5198, 0.2442], ["O", "8d", 0.1143, 0.5002, 0.2429], ["O", "8d", 0.1787, 0.0309, 0.7379]]}}, "notes_on_the_results": {"notes": ["Relaxed ErBiW₂O₉: space group Pnma, 52 atoms in the primitive cell, 13.65 Å³ per atom, 8.31 g/cm³", "Neighbours: Er has 7 O at 2.22 to 2.37 Å [2 more O at 3.03 Å]. Bi has 6 O (2 at 2.25, 2 at 2.39 and 2 at 2.58 Å). W1 has 5 O (4 at 1.79 to 1.82 and 1 at 2.14 Å) [WO₅ trigonal bipyramid]. W2 has 6 O (3 at 1.80 to 1.82 and 3 at 2.09 to 2.13 Å) [WO₆ octahedron, uneven bonds, angles 77 to 103°]. O1 and O5 have 1 W at 1.79 to 1.80 Å and 1 Er at 2.22 to 2.26 Å. O2 and O3 have 2 W (1 at 1.80 to 1.82 and 1 at 2.13 to 2.14 Å) (168 to 173° apart). O4 has 1 W at 2.09 Å and 3 Bi (1 at 2.25, 1 at 2.39 and 1 at 2.58 Å). O6 has 1 W at 1.82 Å and 2 Er at 2.34 and 2.37 Å. The shortest Bi–W distance is 3.46 Å, Er–W 3.54 Å, Bi–Bi 3.79 Å, Er–Er 3.93 Å and W–W 3.93 Å.", "Formation energy: −2.478 eV per atom, from hcp Er (space group P6_3/mmc), rhombohedral Bi (space group R-3m), bcc W (space group Im-3m) and O₂ molecules.", "Magnetism: no moments survive from a start with parallel spins. Er's 4f moment is left out, since its 4f electrons are held in the core.", "Band gap (optB86b-vdW): 2.73 eV, indirect, from the zone-boundary point k = (0, 0.5, 0.5) to Γ. The least direct gap is 3.03 eV, at a point near k = (0, 0.22, 0). Spin–orbit coupling, which is left out, may narrow this gap. In our tests on 266 insulators with bismuth, pooled over methods from PBE and r²SCAN to hybrids and G₀W₀, it took 0.45 eV off the gap in the median, and up to 1.7. Here k is in the reciprocal axes of the conventional cell."]}, "run_times": {"this_calculation": ["The learned potential PET-OMat, first guess at the structure, which DFT may not use (52 atoms): 13 s on 4 vCPUs (AMD EPYC).", "VASP, optB86b-vdW single point, 2 runs (52 atoms): 19 min (36 k-points) and 25 min (18 k-points, spin-polarised, light settings) on 32 vCPUs (AMD EPYC).", "The learned potential PET-OMat, finite-difference Hessian to precondition DFT's relaxation (52 atoms): 21 s on 4 vCPUs (AMD EPYC).", "VASP, optB86b-vdW relaxation (52 atoms, 18 k-points, 10 steps): 81 min on 32 vCPUs (AMD EPYC).", "VASP, optB86b-vdW single point with band energies (52 atoms, 20 k-points, bands at 126 k-points): 1.8 h on 32 vCPUs (AMD EPYC).", "Together these used 124 vCPU-hours."]}}